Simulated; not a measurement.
{"material": "amorphous As₄₅In₁₅Se₄₀", "nominal_atomic_percent": {"As": 45.0, "In": 15.0, "Se": 40.0}, "how_its_cells_were_made": "A learned potential (a NEP) cooled 6 melts of about 100 atoms (starting temperature 1200 K) at 0.7 K/ps, under 0.3 GPa, and another, PET-MAD, annealed them. VASP, in r²SCAN+rVV10 without spin, then relaxed each glass's atoms and volume at 0 K. The melts were cooled under a load, which was chosen to bring six trial glasses near their measured densities. So fast a quench leaves more disorder than a real glass has, and the composition may really crystallise or unmix.", "cells": 6, "density": {"method": "The volume that VASP's r²SCAN+rVV10 gave after the learned potential's quench.", "known_error": "It was about 4% under the measured density in 32 chalcogenide glasses and films.", "g_per_cm3": 4.97}, "thermal_conductivity": {"method": "Calculated by the harmonic theory of Allen and Feldman, in r²SCAN+rVV10 without spin, by our plane-wave PAW DFT code. That relaxed each cell's atoms again at its volume, to 0.003 eV/Å, and found its force constants by perturbation theory, at 300 eV and Γ. They were interpolated to 4×4×4 wavevectors, with the long-ranged forces of the Born charges. Those forces are left out in cells 3 and 6, where the filled and empty levels at that k-point, which may be a defect's, lie within 0.5 eV, and the levels there are smeared by 0.05 eV. A mode's diffusivity sums its couplings to the others by the heat flux, and we gave that sum's delta function a Gaussian's standard deviation of 0.42 to 0.44 meV, which is four spacings of the lower half of the modes. The modes have Bose–Einstein statistics, and the structure is frozen at every temperature. Anharmonicity, the long free paths of sound waves, any electrons' heat and a film's interfaces are left out.", "known_error": "It usually reads low, and it failed its check on changes. For about 35 chalcogenide glasses and films at room temperature, it gave a median of about 0.75 of the measured value, and 0.6 to 1.15 for eight in ten. Most bulk selenides read about 0.7, as did Ge₂Sb₂Te₅, the best-measured film, while one laboratory's films and two Te-rich glasses mostly read high. It followed the changes among bulk Ge–Ga–Se glasses, but among like tellurides it did worse than assuming none. Other temperatures are unchecked, and many such glasses soften or crystallise below 600 K.", "numerical_tests": "In tests on about ten chalcogenide cells, another k-point moved the value at 300 K by up to 4%, and the recommended 500 eV by about 1% at most. Leaving out the Born charges' forces lowered it by 2 to 6%. VASP's force constants, with our own sum, gave 7% more in one cell. Twice the atoms moved GeSe₂'s by −1 ± 3%.", "at_300_k_w_per_m_k": 0.164, "its_standard_error_over_the_cells": 0.006, "by_cell_at_300_k_w_per_m_k": {"1": 0.153, "2": 0.173, "3": 0.178, "4": 0.18, "5": 0.145, "6": 0.155}, "thermal_diffusivity_at_300_k_mm2_per_s": 0.115, "by_temperature_w_per_m_k": {"100 K": 0.147, "150 K": 0.157, "200 K": 0.161, "250 K": 0.163, "300 K": 0.164, "400 K": 0.165, "500 K": 0.166, "600 K": 0.166}}, "minimum_thermal_conductivity": {"method": "Cahill and Pohl's formula, for comparison, with the speeds of sound from Voigt's averages of VASP's r²SCAN+rVV10 elastic constants. For those a learned potential proposed how the ions follow a strain.", "known_error": "It reads high. For about 35 chalcogenides, the value at 300 K was a median 1.3 times the measured one, and 1.1 to 2.1 for eight in ten. Such cells' Young's moduli average about 14% under the measured ones, so the speeds are probably a little low.", "longitudinal_and_transverse_speeds_km_per_s": [2.54, 1.35], "at_300_k_w_per_m_k": 0.31, "at_high_temperature_w_per_m_k": 0.32}, "thermodynamics": {"method": "Our harmonic sums over the same r²SCAN+rVV10 modes of our DFT code, at constant volume.", "known_error": "They weren't checked against measurements. They leave out anharmonicity, expansion, the glass transition and the configurational entropy.", "heat_capacity_j_per_g_k": {"100 K": 0.213, "150 K": 0.254, "200 K": 0.273, "250 K": 0.283, "300 K": 0.288, "400 K": 0.294, "500 K": 0.297, "600 K": 0.299}, "vibrational_entropy_at_300_k_j_per_k_and_mole_of_atoms": 40.9, "zero_point_energy_mev_per_atom": 25.8}, "vibrations": {"method": "Our sums over the same harmonic r²SCAN+rVV10 modes and Allen–Feldman diffusivities of our DFT code, with the cells pooled. A participation ratio is 1 where all atoms share a mode's energy equally.", "known_error": "They weren't checked against measurements. In four cells of various glasses, VASP's wavenumbers agreed within about 5 cm⁻¹ (root mean square). So small a cell describes the lowest band poorly, and overstates a localised mode's participation ratio.", "columns": ["per cent of the modes", "their mean diffusivity in mm²/s", "per cent of the conductivity at 300 K", "their mean participation ratio at Γ", "per cent of the infrared intensity at Γ, by the Born charges of cells 1, 2, 4 and 5"], "by_wavenumber_per_cm": {"0 to 20": [1.9, 0.538, 9.2, 0.3, 0.2], "20 to 40": [7.7, 0.306, 21.5, 0.44, 2.0], "40 to 60": [10.6, 0.228, 22.0, 0.47, 3.2], "60 to 80": [10.5, 0.172, 16.4, 0.46, 4.9], "80 to 100": [9.0, 0.126, 10.2, 0.43, 4.3], "100 to 120": [7.4, 0.091, 6.0, 0.37, 4.3], "120 to 140": [5.7, 0.064, 3.2, 0.28, 5.9], "140 to 160": [5.3, 0.039, 1.8, 0.17, 9.2], "160 to 180": [5.5, 0.037, 1.8, 0.16, 12.7], "180 to 200": [6.1, 0.037, 2.0, 0.17, 17.9], "200 to 220": [8.6, 0.03, 2.2, 0.18, 14.8], "220 to 240": [9.6, 0.026, 2.1, 0.19, 9.9], "240 to 260": [8.0, 0.019, 1.2, 0.14, 7.1], "260 to 280": [3.8, 0.013, 0.4, 0.08, 3.4], "280 to 300": [0.3, 0.0, 0.0, 0.02, 0.1], "300 to 320": [0.1, 0.0, 0.0, 0.03, 0.0]}}, "dielectric_response": {"method": "Perturbation theory in r²SCAN+rVV10 by our DFT code, on one shifted k-point, with the ions' part from the harmonic modes at Γ. One soft mode can dominate that part in a cell, so these are medians over cells 1, 2, 4 and 5.", "known_error": "These weren't checked against measurements, and defect levels in a quenched cell's gap can inflate them. In 99 chalcogenide cells the electronic constant was a median 6% above that of a method in VASP, and the static one 9%. In cells 1, 2 and 4, the program warned that the k-points may be too few for this response.", "electronic_dielectric_constant": 10.4, "static_dielectric_constant": 18.1, "mean_born_charges_e": {"As": 0.52, "In": 3.2, "Se": -1.79}}, "run_times": ["r²SCAN+rVV10 relaxation, perturbation theory with a field and Allen–Feldman sums in our DFT code, 4 runs (100 atoms): 660 to 1,038 s each on 16 vCPUs (AMD EPYC).", "r²SCAN+rVV10 relaxation, perturbation theory and Allen–Feldman sums in our DFT code, 2 runs (100 atoms): 866 to 899 s each on 16 vCPUs (AMD EPYC)."]}